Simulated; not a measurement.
{"formula": "Li7Cu6O12", "space_group": "P-1", "property": "orbital make-up of the electronic states", "method": {"name": "r²SCAN, with Löwdin's projections of the states", "program": "our DFT code", "known_error": "In our tests on 61 crystals, our DFT code and VASP agreed within 0.05 eV on a centre and 1 point on a share nine times in ten, but another choice of orbitals often changes a share by 10 to 60% of itself, and typically moves a centre by 0.1 eV, or by 0.3 for an early metal's d and 0.7 for a metal's p."}, "notes": ["Our DFT code projects the states on free atoms' orbitals, made orthogonal by Löwdin's method, and our own script averages over energy, so counts and shares are approximate.", "A shell's centre is the mean energy of the middle 80% of its filled states, over all its element's atoms, and its marks are the means around their 10% and 90% points. Its count includes its share of the bonds, so a formally empty shell has one too.", "What a shell has below the lowest energy that is counted, as in the 2s bands of N, O and F, is left out, so its count can be short.", "Energies are from the Fermi level, and states are counted down to −12 eV. A shell may have gaps between its marks, so its centre is a mean and needn't be a level. Weight in a distant band can pull a mark far out, and the centre too.", "Densities of states are of both spins, and are converged to about 5%, except beside narrow peaks and in dips. Those at the Fermi level are averaged over about 0.1 eV, so beside a steep edge they take in its tail.", "The rest of the states lies in shells that aren't named, such as most elements' outer s, or in no orbital, as between the atoms. Most metals' empty p shells aren't projected on, so their neighbours' counts and shares take in part of that weight.", "The remaining notes are on the crystal's structure and ground state.", "Without a U, r²SCAN can turn an insulating oxide or halide with moments into a metal.", "r²SCAN can give a metal moments that are too large, or that the real one lacks, and can choose the wrong order."], "caution": "The crystal's structure or ground state is in some doubt; see the notes after the results.", "values": {"filled_shells": {"Cu 3d": {"electrons_per_atom": 9.0, "centre_eV": -3.81, "lower_mark_eV": -6.2, "upper_mark_eV": -1.8}, "O 2p": {"electrons_per_atom": 5.1, "centre_eV": -3.8, "lower_mark_eV": -6.4, "upper_mark_eV": -1.6}}, "states_at_the_fermi_level_per_eV_per_atom": 0.17, "mean_states_per_eV_per_atom_in_ranges_from_the_fermi_level": {"−1.5 to 0 eV": 0.24, "−0.3 to 0 eV": 0.13, "0 to 0.3 eV": 0.25, "0 to 1.5 eV": 0.29}, "shares_at_the_fermi_level_percent": {"O 2p": 53, "Cu 3d": 41, "the rest": 6}, "states_at_the_fermi_level_per_eV_per_atom_of_its_element": {"Cu 3d": 0.29, "O 2p": 0.18}}, "structure": {"cell": {"a": 5.182, "b": 6.857, "c": 7.97, "alpha": 108.04, "beta": 102.88, "gamma": 99.31}, "sites": [["Li", "1a", 0, 0, 0], ["Li", "2i", -0.0464, 0.0611, 0.3427], ["Li", "2i", 0.0339, 0.3434, 0.9142], ["Li", "2i", 0.0532, 0.4324, 0.6301], ["Cu", "2i", 0.4775, 0.7708, 0.851], ["Cu", "2i", 0.4988, 0.7295, 0.1786], ["Cu", "2i", 0.4934, 0.76, 0.5164], ["O", "2i", 0.2601, 0.6296, 0.2843], ["O", "2i", 0.2256, 0.7014, 0.6218], ["O", "2i", 0.2423, 0.639, 0.9544], ["O", "2i", 0.2421, 0.1935, 0.5976], ["O", "2i", 0.2613, 0.1573, 0.9222], ["O", "2i", 0.2811, 0.105, 0.2492]], "relaxed_in": "r²SCAN", "starting_structure": "a calculated one from the Materials Project"}, "ground_state": {"method": "r²SCAN", "program": "our DFT code", "energy_above_hull_meV_per_atom": 42, "magnetic_order": "ferromagnetic", "kind_of_order_is_decided_in_this_method": false}, "notes_on_the_results": {"notes": ["Within 1.5 eV of the Fermi level the density of states, per eV and atom and averaged over about 0.1 eV, is highest (0.75) at −1.45 eV. Unaveraged, it is under 0.002, as in a gap or a very light band, from about −0.82 to −0.32 eV.", "The remaining notes are on the crystal's structure and ground state.", "The crystal's relaxation moved far from the starting structure.", "The magnetic order is undecided, since the lowest states are too close to rank with confidence."]}, "run_times": {"this_property": ["Our DFT code, r²SCAN single point with density of states (25 atoms, 210 k-points, 1,386-point k-mesh for the density of states, spin-polarised): 6.9 min on 16 vCPUs (Intel Xeon)."]}}